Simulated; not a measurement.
{"formula": "Ba3Sr2Ti5O15", "space_group": "C2/m", "property": "the band gap in LAK, TASK, mTASK or HLE17, semilocal stand-ins for a hybrid", "method": {"name": "a meta-GGA made for gaps, starting from the crystal as relaxed in r²SCAN", "program": "VASP 6.6.1", "settings": {"functional": "LAK"}, "run_in": "LAK", "in_general": "Each meta-GGA is self-consistent on the ground state's structure and magnetic order, without spin–orbit coupling. Against measured gaps, our mean signed errors for s–p semiconductors and for insulators over 4.5 eV were: TASK +0.1 and −0.5 eV, mTASK +0.4 and +0.5, LAK −0.2 and −2.4, HLE17 −0.3 and −1.7, and r²SCAN −0.6 and −2.5. All were low for oxides with empty d shells, and TASK averaged −0.7 in oxides and fluorides. VASP gives the levels, and our own scripts find the band edges. Any check in GPAW calls Libxc through a wrapper of our own for LAK and HLE17, and makes some of its PAW files afresh.", "caveats": ["The real crystal has Ba and Sr at random. This is an ordered model of it, in a supercell of five formula units, which isn't cubic."]}, "structure": {"cell": {"a": 16.79, "b": 5.602, "c": 6.861, "beta": 105.8}, "sites": [["Ba", "2a", 0, 0, 0], ["Ba", "4i", 0.4002, 0, 0.6016], ["Sr", "4i", 0.1997, 0, 0.8006], ["Ti", "2c", 0, 0, 0.5], ["Ti", "4i", 0.2011, 0, 0.2999], ["Ti", "4i", 0.3978, 0, 0.0995], ["O", "2b", 0, 0.5, 0], ["O", "4f", 0.25, 0.25, 0.5], ["O", "4i", 0.1006, 0, 0.3996], ["O", "4i", 0.2994, 0, 0.1989], ["O", "8j", 0.0523, 0.2475, 0.7002], ["O", "8j", 0.1533, 0.2504, 0.0971]], "relaxed_in": "r²SCAN", "starting_structure": "a guess, made by putting Sr on some of the Ba sites of a supercell of BaTiO3"}, "values": {"band_gap_in_LAK_in_eV": 2.33, "excess_of_the_least_direct_gap_over_the_band_gap_in_LAK_in_eV": 0.12}, "notes_on_the_results": {"notes": ["Band gap in LAK, by VASP, on the structure that r²SCAN gave: 2.33 eV, indirect, from the zone-boundary point k = (1, 0, −0.5) to Γ. The least direct gap is 2.45 eV, at a point near k = (0.1, 0.06, 0.11). Here k is in the reciprocal axes of the conventional cell.", "Band gap in r²SCAN itself, by our DFT code in the ground state: 2.20 eV, indirect, from the zone-boundary point k = (1, 0, −0.5) to Γ."]}, "run_times": {"this_calculation": ["VASP, LAK ground state and band-edge search (25 atoms, 36 k-points): 30 min on 16 vCPUs (Intel Xeon)."]}}